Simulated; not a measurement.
{"formula": "Ti4Au2Ga5", "space_group": "P2/m", "property": "a calculation that gave no result", "of": {"calculation": "a calculation of field gradients", "settings": {"element": "Au", "spin_orbit": false}}, "method": {"name": "a calculation of field gradients, for the crystal as relaxed in r²SCAN", "program": "dft"}, "caution": "The crystal's structure or ground state is in some doubt; see the notes after the results.", "structure": {"cell": {"a": 6.882, "b": 2.859, "c": 9.095, "beta": 94.63}, "sites": [["Ti", "2m", 0.2051, 0, 0.5549], ["Ti", "2m", 0.3296, 0, 0.1006], ["Au", "2n", 0.4383, 0.5, 0.3556], ["Ga", "1b", 0, 0.5, 0], ["Ga", "2n", 0.0613, 0.5, 0.2985], ["Ga", "2n", 0.3076, 0.5, 0.8382]], "relaxed_in": "r²SCAN", "starting_structure": "a calculated one from the Alexandria database"}, "ground_state": {"method": "r²SCAN", "program": "dft", "energy_above_hull_meV_per_atom": 48, "magnetic_order": "antiferromagnetic"}, "notes_on_the_results": {"notes": ["The electrons settled in another state when they were calculated again.", "The remaining notes are on the crystal's structure and ground state.", "Only some starts reach its moments, and DFT often gives such a metal moments that the real one lacks, so this one's may not be real."]}, "run_times": {"this_calculation": ["r²SCAN single point with electric field gradients, 2 runs (11 atoms, 480 k-points, spin-polarised, 800 eV cutoff): 17 to 30 min each on 16 vCPUs (Intel Xeon)."]}}